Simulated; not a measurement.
{"formula": "Sr3Ga4O9", "space_group": "P-1", "property": "point defect", "of": {"defect": "Ga on Sr's site", "site": ["Sr", "2i", 0.3132, 0.2148, 0.4605]}, "method": {"name": "DD-RSH-CAM supercell at one k-point, with the atoms relaxed from where r²SCAN left them after a search in PBEsol, and corrected for its size, with r²SCAN's changes of energy in a larger supercell of 256 atoms", "program": "VASP 6.6.1, with our DFT code for the band gap and the permittivities, and pydefect 0.10.1 for the correction", "known_error": "This sort of defect wasn't checked systematically, but donors' levels deeper than 0.1 eV were 0.4 eV from measured ones on average, and anion vacancies' 0.2 eV; those tests had no larger supercell and no relaxation in the hybrid."}, "notes": ["Only the nearest neighbours are listed, so longer bonds may be left out. An element's sites are numbered in the order in which the structure lists them.", "In our tests on nine oxides of Zn, Cd or main-group metals, DD-RSH-CAM's gap was always wider than the measured one, by 0.7 eV on average. So this gap may be too wide, and levels may lie nearer one edge or both than is given.", "The remaining notes are on the crystal's structure and ground state.", "The gap in r²SCAN is typically 20 to 30% too narrow, by our tests."], "caution": "Some of these results are doubtful; see the notes after them.", "structure": {"cell": {"a": 6.752, "b": 8.037, "c": 9.721, "alpha": 85.1, "beta": 72.56, "gamma": 74.36}, "sites": [["Sr", "2i", 0.0587, 0.0521, 0.1889], ["Sr", "2i", 0.1855, 0.5684, 0.177], ["Sr", "2i", 0.3132, 0.2148, 0.4605], ["Ga", "2i", 0.2511, 0.7496, 0.4434], ["Ga", "2i", 0.3355, 0.5515, 0.7336], ["Ga", "2i", 0.3906, 0.1709, 0.8006], ["Ga", "2i", 0.4388, 0.8055, 0.919], ["O", "2i", 0.0195, 0.8168, 0.3761], ["O", "2i", 0.206, 0.3734, 0.7632], ["O", "2i", 0.2171, 0.7409, 0.6383], ["O", "2i", 0.2425, 0.0155, 0.8984], ["O", "2i", 0.292, 0.2423, 0.2027], ["O", "2i", 0.3016, 0.6359, 0.9123], ["O", "2i", 0.377, 0.5223, 0.371], ["O", "2i", 0.4104, 0.801, 0.1143], ["O", "2i", 0.4368, 0.8973, 0.3849]], "relaxed_in": "r²SCAN", "starting_structure": "a calculated one from the Materials Project"}, "values": {"host_band_gap_eV": 6.76, "stable_charges": [1, -1], "transition_levels": [{"charges": "+1/-1", "above_valence_band_eV": 5.34, "below_conduction_band_eV": 1.42}]}, "ground_state": {"method": "r²SCAN", "program": "our DFT code", "energy_above_hull_meV_per_atom": 0, "magnetic_order": "none"}, "notes_on_the_results": {"notes": ["Charges from +1 to −1 were calculated, in a supercell of 96 atoms whose images lie 11.8 Å apart. There, at one mean-value k-point, away from Γ, VASP relaxed 53 defect structures with PBEsol, and then, with r²SCAN, the best at each charge that the defect held. A relaxation stops, often at its first step in the second functional, once it is predicted to gain under 4 meV more in the first or 8 meV in the second, and that gain is counted. One that runs out of steps may have up to 50 meV left. The size correction (after Kumagai and Oba) uses a static permittivity of 8.3 to 10.1 by axis. Each of three sites of Sr had its own search through the charges. The numbers here are for the site Sr3, on which the defect costs least in r²SCAN, to within 0.05 eV, at a charge of 0.", "VASP then relaxed the perfect cell and four of the defect's structures in DD-RSH-CAM, on the same lattice. The perfect cell's atoms moved by up to 0.08 Å, which gained 0.56 eV, and the defect's structures were given the same moves beforehand. The valence-band top is the perfect cell's highest level, moved by r²SCAN's step from its k-point to the true top. The gap of 6.76 eV is DD-RSH-CAM's by our DFT code on r²SCAN's structure, plus the 0.16 eV by which relaxing widened it at the cell's k-point. DD-RSH-CAM's share of exact exchange falls from 100% at short range to 32% at long range, which is the inverse of the crystal's electronic permittivity, and is half way between at 0.4 Å.", "With r²SCAN, VASP also relaxed the states that are stable or nearly so in a larger supercell, of 256 atoms whose images lie 15.7 Å apart, and corrected them likewise. That changed their energies by +0.05 eV at +1, +0.06 eV at 0 and +0.03 eV at −1. DD-RSH-CAM wasn't run in that cell, and its energies at those charges are given the same changes.", "As the Fermi level rises through the gap, the defect's charge goes from +1 to −1. (+1/−1) lies 5.34 eV above the valence-band top and 1.42 eV below the conduction-band bottom. It takes more than one electron at once (negative U), and there the charge 0 lies 0.14 eV higher.", "Counting from the valence-band top, the study from r²SCAN's energies, in HSE06's gap of 4.6 eV, has (+1/0) at 3.42 eV; (0/−1) unsettled at 4.11 eV. That puts (+1/0) 1.21 eV below HSE06's conduction-band bottom. That study's energy at a charge of 0 isn't plain r²SCAN's, whose self-interaction tends to spread a carrier. The trapped electron's energy is taken from its orbital, as calculated in the same structure without that carrier. Not all of that study's levels are settled.", "At a charge of +1, it has 4 O at 1.82 to 1.98 Å, where Sr had 5 O at 2.39 to 2.70 Å (of which 1 O is now 3.59 Å away), and lies 0.7 Å off the site, and 3 O atoms have moved 0.6 to 0.7 Å towards the defect's site. At a charge of −1, it has 2 O at 1.96 to 2.52 Å, where Sr had 5 O at 2.39 to 2.70 Å (of which 3 O are now 2.75 to 3.31 Å away), and lies 0.4 Å off the site.", "The defect's own relaxation in DD-RSH-CAM gained 0.12 eV at +1, 0.22 eV at 0 and 0.15 eV at −1. With self-interaction taken out, the study in r²SCAN traps an electron 1.21 eV from the conduction-band bottom, at a charge of 0. Methods can differ by half an eV or more on such a carrier, even on one structure.", "The following capture's numbers are only for information, and aren't settled, since one of its two states isn't counted as stable. At a charge of −1 the defect can capture a hole from the valence-band top, which frees 5.19 eV. The atoms then move, by 7.6 amu^½ Å in mass-weighted distance, and give 2.19 eV to phonons, so the emission peaks at 3.00 eV. Of that relaxation, 0.38 eV is the correction for the cell's size, mostly for the ions' polarisation beyond it. The motion and its forces are only those within the cell. By the forces that set off that motion, the phonons' mean energy is 36 meV, and so the Huang–Rhys factor is 60. That makes the band 0.66 eV wide at half its height in the cold, and 0.85 eV at 300 K. The two states' parabolas cross 1.0 eV up, which is the classical barrier to capture without light. Any error in DD-RSH-CAM's gap passes into these energies. This capture is at the level (0/−1), 5.19 eV above the valence-band top and 1.56 eV below the conduction-band bottom. That isn't among the levels above, since the state at a charge of 0 misses being stable by 0.14 eV where it comes nearest. In that state, with one unpaired electron and 53% of the atoms' spin on one Ga, it has 3 O at 1.87 to 1.99 Å, where Sr had 5 O at 2.39 to 2.70 Å (of which 2 O are now 3.03 to 3.48 Å away), and lies 0.7 Å off the site.", "The levels on the other sites are only for information, and are from r²SCAN's energies in the first supercell, counted from HSE06's valence-band top. On Sr1 it costs 0.78 eV more in mid-gap, and has (+1/0) at 3.47 eV; (0/−1) at 3.71 eV. On Sr2 it costs 1.10 eV more in mid-gap, and has (+1/−1) at 3.44 eV."]}, "run_times": {"this_property": ["Our DFT code, r²SCAN DFPT permittivity and Born charges with their ground state (32 atoms, 24 k-points, further k-points of its own for the field's response): 49 s on 16 vCPUs (AMD EPYC).", "Our DFT code, RPA@r²SCAN dielectric matrix at one q-point with its ground state (32 atoms, 2 k-points, 2,022 empty bands, 150 eV screening cutoff): 63 s on 16 vCPUs (AMD EPYC).", "Our DFT code, DD-RSH-CAM single point (32 atoms, 12 k-points): 4.8 min on 16 vCPUs (Intel Xeon).", "Our DFT code, DD-RSH-CAM's screened stand-in single point with band energies (32 atoms, 12 k-points, bands at 7 k-points): 6.5 min on 16 vCPUs (AMD EPYC).", "Our DFT code, r²SCAN single point (32 atoms, 24 k-points): 13 s on 4 vCPUs (Intel Xeon 6975P-C).", "Our DFT code, HSE06 single point with band energies (32 atoms, 12 k-points, bands at 7 k-points): 5.2 min on 16 vCPUs (AMD EPYC).", "Our DFT code, r²SCAN single point with band energies (32 atoms, 60 k-points, bands at 4 k-points): 36 s on 4 vCPUs (AMD EPYC 9R45).", "Our DFT code, r²SCAN DFPT Γ-point phonons, permittivity and Born charges with their ground state (32 atoms, 24 k-points, further k-points of its own for the field's response): 2.4 min on 16 vCPUs (AMD EPYC).", "pydefect, finite-size charge corrections, 62 runs: 1 to 5 s each on 4 vCPUs, summing to 2.6 min.", "Its runs, timed or not, include those on the perfect crystal, and the semilocal search for the defect's structures."]}}